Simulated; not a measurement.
{"step": "AlH3(N(CH3)3)* → AlH3* + N(CH3)3*", "covered_by": "Al*, 24 in the cell, or 17.5 a nm²", "face": "γ-TiAl(110)", "about": "Part of a network of reactions for the thermal atomic layer deposition of TiAl on itself. The slab was cut from the crystal at rev-vdW-DF2's lattice (a = 2.808, c = 4.064 Å), and is 8.4 Å thick, with its lowest 57% of atoms held and Al outermost. Its indices are those of the usual four-atom cell, whose a is √2 times that one. In rev-vdW-DF2 it had the lowest surface energy, by only 1 to 3%, of 8 endings of 5 low-index faces that aren't polar, each in its smallest cell, at chemical potentials midway between those of the film's equilibria with its two neighbouring solids. In rev-vdW-DF2's tests of this slab with Cl, CO and an adatom, a finer k-mesh than the energies' moved an energy of adsorption by up to 0.02 eV (1.3%), a wider cell (where the site was the same) by 0.02 eV (1.4%), and more held layers by 0.09 eV (6.0%), where the percentages are of those energies' mean size. The film is taken to be this form of the crystal, though it may grow in another, or be amorphous. The clean slab has no moment in rev-vdW-DF2, but r²SCAN+rVV10 has a magnetic state that is 5 meV an atom lower, which isn't used.", "method": "Plane-wave PAW DFT in our DFT code. rev-vdW-DF2 made the structures and vibrations, from starts that learned potentials proposed, and r²SCAN+rVV10, optB88-vdW and RPBE are single points on those structures. optB88-vdW is close kin to rev-vdW-DF2, so their agreement shows little. RPBE has no dispersion, so it binds large fragments too weakly, to the slab and to each other. A star marks what is adsorbed. Energies are electronic, with no zero-point energy unless they say so. PET-MAD ran with D3 dispersion. The slab is Al48Ti36, with its lowest 48 atoms held, in a cell of 1.37 nm² by 30 Å, with a dipole correction. Its k-mesh is 2×2 shifted for structures and 3×3 for energies, which are extrapolated from a Gaussian smearing of 0.2 eV. Each energy had a search for lower electronic states. rev-vdW-DF2's also tested for a magnet, and the other methods have spin only where it found one. In a bond or a structure the slab's atoms are marked (s) and the layer's (l), and z is from the slab's highest atom under the layer alone. Atoms count as bonded within 1.22 times the sum of their covalent radii plus 0.1 Å, and hollows of different stacking aren't told apart. Wavenumbers are with the slab held still, so by the reduced mass the stretch of a bond to one of its atoms is too low, by up to about half where that atom is much the lighter. The layer is held still too, so the stretch of a heavy atom's bond to one of its light atoms can be several times too low. The layer serves as the surface. Its atoms stay near their places in the lowest arrangement found in which all touch the slab, and none of the slab's moves by over about 1.8 Å. Each energy is taken against that layer alone. Whatever the equation names is added to the whole layer. Whether such a layer would form, or last at a process's temperature, isn't tested here. Each reactant and product is at its lowest found, in a cell of its own with the whole layer.", "the_layer_alone_in_rev-vdW-DF2": {"copies_by_their_bonds": {"Al to 4 Al and 1 Ti": 12, "Al to 1 Al": 12}, "contacts_of_bonding_length_between_copies": {"Al–Al": 72}}, "search": "The learned potential PET-MAD began 18 scans and 40 guesses with the bonds half made, and refined the lowest. DFT tried 2 of its lowest paths, and a lower one may exist. Moves between sites are taken to be faster than the step.", "known_errors": ["Against 15 barriers of small molecules on Ru, Rh, Ir and NiAl, derived from measurements (three are those of functionals that match molecular beams, one of them RPBE), the mean absolute error was 0.41 eV (46% of the mean size) in rev-vdW-DF2, 0.50 (55%) in r²SCAN+rVV10, 0.35 (39%) in optB88-vdW and 0.16 (18%) in RPBE. On average rev-vdW-DF2 put the 7 from the gas 0.56 eV (77%) too low, the 5 splittings on the surface 0.29 eV (31%) too low and the 3 recombinations 0.28 eV (22%) too high. In rev-vdW-DF2, 29 differences between them of over 0.2 eV (0.87 on average) were 58% off, and 86% had the right sign. So rev-vdW-DF2 missed our pass mark (0.2 eV and 25%, with differences under 50% off and 85% right in sign). RPBE met it. Trends between faces are barely tested. No measured case had a halogen, a precursor or a large ligand, or was on Mo or a silicide.", "In all 26 whole reactions that were checked against tabulated enthalpies (of metal halides, carbonyls and RuO₄), all four methods put the way from the gaseous precursor to the film too far uphill, by a mean 1.6 to 1.9 eV a molecule (47% to 57% of the mean size). Their spread doesn't show this error, and how it's shared among the steps is unknown.", "That check is of clean faces. Among spectators only two values were checked, water's binding among O on Ru and CO's barrier to burning among O on Rh (with 0.44 of a layer, against the measured 0.5), and the mean absolute error was 0.18 eV (20% of the mean size) in rev-vdW-DF2, 0.33 (37%) in r²SCAN+rVV10, 0.18 (21%) in optB88-vdW and 0.27 (30%) in RPBE. These are too few for a pass.", "A lower arrangement may exist. A fragment that is no step's reactant has seldom had such a start.", "Of 161 random states and tops on covered faces, a search twice as long from another seed found one lower by over 0.1 eV for 29 (18%), by 1.12 eV at most, and only a higher one for 25. It found one for 1 of the 2 that had none.", "In 14 random cases with no spin in the narrower cells, VASP's r²SCAN+rVV10 gave the saddles' heights over their two ends within 0.008 eV of this program's on average (1.0% of their mean size), and 0.04 eV at worst."], "outcome": "The top is a saddle that was converged on DFT's forces, with a negative curvature along its mode. DFT relaxations from its two sides gave the structures before and after it. Those could stop at 0.05 eV/Å, so either may be a shelf and no true minimum.", "top_above_the_reactants_eV": {"covered": {"rev-vdW-DF2": 0.9, "r²SCAN+rVV10": 1.07, "optB88-vdW": 0.9, "RPBE": 0.81, "range": "0.26 eV, 28% of their mean size (0.17 eV without RPBE)"}, "clean": {"rev-vdW-DF2": 1.01, "r²SCAN+rVV10": 1.14, "optB88-vdW": 0.97, "RPBE": 0.82}}, "top_above_the_free_molecule_eV": {"covered": {"rev-vdW-DF2": -0.42, "r²SCAN+rVV10": -0.5, "optB88-vdW": -0.39, "RPBE": 0.29, "range": "0.79 eV, 198% of their mean size (0.11 eV without RPBE)", "signs": "differ, but only by RPBE's"}, "clean": {"rev-vdW-DF2": -0.89, "r²SCAN+rVV10": -1.02, "optB88-vdW": -0.85, "RPBE": -0.22}}, "rise_of_the_top_from_the_clean_face_eV": {"rev-vdW-DF2": 0.47, "r²SCAN+rVV10": 0.52, "optB88-vdW": 0.46, "RPBE": 0.5, "range": "0.06 eV, 12% of their mean size (0.06 eV without RPBE)", "signs": "agree"}, "rates": {"about": "By transition-state theory, at kT/h over the highest in free energy of the top and the two sides, with no tunnelling, diffusion or count of equivalent paths. Where two fragments meet, a constant is per site, and is to be multiplied by both coverages. The adsorbate's atoms vibrate harmonically on a rigid slab, with imaginary modes and those under 50 cm⁻¹ raised to that, which understates the entropy of what is loosely bound. They leave out the layer's own vibrations and the entropy of its arrangements. The products apart have no energy here, so no rise to them is counted.", "°C": [200, 300, 400], "forward": {"rev-vdW-DF2_zero_point_change_to_the_top_eV": -0.1, "rev-vdW-DF2_prefactor_over_the_top_at_300_°C_per_s": "2.0e+13", "log10_rate_constant_per_s": {"rev-vdW-DF2": [4.7, 6.2, 7.3], "r²SCAN+rVV10": [2.9, 4.8, 6.1], "optB88-vdW": [4.7, 6.2, 7.3], "RPBE": [5.7, 7.1, 8.0], "range": [2.8, 2.3, 1.9], "range_without_RPBE": [1.8, 1.4, 1.2]}}, "from_the_gas": {"about": "Of an ideal gas that is trapped at every collision, and then either leaves or takes this step, on 15 sites a nm².", "collisions_per_site_and_s_at_10_Pa": [8600.0, 7800.0, 7200.0], "log10_chance_per_collision": {"rev-vdW-DF2": [-0.1, -0.4, -0.8], "r²SCAN+rVV10": [0.0, -0.1, -0.3], "optB88-vdW": [-0.2, -0.6, -1.0], "RPBE": [-6.9, -6.4, -6.0], "range": [6.9, 6.3, 5.7], "range_without_RPBE": [0.2, 0.5, 0.7]}}}, "in_rev-vdW-DF2": {"apart": {"AlH3(N(CH3)3)*": "Al to 5 Al; H to 1 Al (×3)"}, "along_the_path": {"before": {"eV_against_the_top_on_the_structures_mesh": -0.89, "parting_Al1–N6_Å": 2.1, "bonded": "Al to 5 Al; H to 1 Al (×3)"}, "top": {"eV_against_the_top_on_the_structures_mesh": 0.0, "parting_Al1–N6_Å": 3.35, "bonded": "Al to 5 Al; H to 1 Al (×3)"}, "after": {"eV_against_the_top_on_the_structures_mesh": -0.32, "parting_Al1–N6_Å": 3.71, "bonded": "Al to 5 Al; N to 1 Al; H to 1 Al (×3)"}}, "at_the_top": {"bonds_to_the_slab_Å": {"Al1–Al(l)": [2.65, 2.66, 2.83, 2.86, 2.89], "H15–Al(l)": [1.72], "H16–Al(l)": [1.77], "H17–Al(l)": [1.78]}, "own_bonds_Å": {"C2–N6": 1.46, "N6–C7": 1.46, "N6–C11": 1.46, "Al1–H15": 1.83, "Al1–H16": 1.78, "Al1–H17": 1.76}, "bader_charge_e": -1.2, "bader_charges_e": {"Al1": 1.29, "C2": 0.32, "N6": -0.98, "C7": 0.33, "C11": 0.33}, "work_function_eV": {"the_layer_alone": 4.44, "with_it": 3.88}, "wavenumbers_cm-1": "37i 32 46 68 82 108 177 193 228 255 272 282 370 413 417 449 526 683 812 913 1001 1023 1025 1033 1078 1080 1084 1100 1166 1199 1255 1257 1274 1386 1391 1420 1422 1426 1429 1442 1451 1456 2828 2833 2843 2954 2954 2957 2996 2999 3005", "structure_Å": "Al1 0.00 0.00 4.03; C2 3.61 -1.76 6.08; H3 4.20 -0.93 5.67; H4 3.73 -2.63 5.41; H5 4.02 -2.04 7.07; N6 2.20 -1.39 6.15; C7 2.02 -0.21 6.98; H8 2.34 -0.38 8.03; H9 2.60 0.63 6.57; H10 0.95 0.08 6.99; C11 1.38 -2.50 6.61; H12 0.32 -2.21 6.60; H13 1.50 -3.36 5.92; H14 1.65 -2.83 7.63; H15 1.20 1.33 4.40; H16 -1.28 -1.19 4.37; H17 -1.27 1.17 4.41; Al(l) 1.86 -1.54 2.93; Al(l) -2.13 -1.56 2.86; Al(l) -2.08 1.59 2.88; Al(l) 1.90 1.75 2.88; Al(l) -0.16 0.04 1.37"}}, "run_times": ["a search for a fragment's layers with the learned potential PET-MAD (114 atoms): 3,559 s on 16 vCPUs (AMD EPYC).", "anneals by molecular dynamics, and relaxations with a learned potential, and not DFT (108 atoms): 106 s on one shared H100.", "relaxations with a learned potential, and not DFT (108 atoms): 1 s on one shared H100.", "rev-vdW-DF2 relaxation of a slab in our DFT code, 2 runs (108 atoms): 40 to 160 s each on 16 vCPUs (AMD EPYC, Intel Xeon).", "rev-vdW-DF2 single point on a slab in our DFT code, with a search for lower electronic states, 4 runs (108 to 125 atoms): 25 to 504 s each on 16 vCPUs (AMD EPYC, Intel Xeon).", "a search for a fragment's poses with the learned potential PET-MAD (125 atoms): 1,452 s on 16 vCPUs (AMD EPYC).", "a search for a step's saddles with the learned potential PET-MAD (125 atoms): 1,495 s on 16 vCPUs (AMD EPYC).", "rev-vdW-DF2 search for a saddle and its ends in our DFT code, with the learned potential PET-MAD choosing the steps (125 atoms): 1,320 s on 16 vCPUs (Intel Xeon).", "r²SCAN+rVV10 single point on a slab in our DFT code, with a search for lower electronic states, 2 runs (108 to 125 atoms): 371 to 521 s each on 16 vCPUs (Intel Xeon).", "optB88-vdW single point on a slab in our DFT code, with a search for lower electronic states, 2 runs (108 to 125 atoms): 95 to 126 s each on 16 vCPUs (Intel Xeon).", "RPBE single point on a slab in our DFT code, with a search for lower electronic states, 2 runs (108 to 125 atoms): 35 to 46 s each on 16 vCPUs (AMD EPYC).", "rev-vdW-DF2 force constants of an adsorbate by finite differences in our DFT code, 3 runs (125 atoms): 468 to 2,326 s each on 16 vCPUs (AMD EPYC, Intel Xeon)."]}